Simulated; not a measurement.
{"series": "Mo((CH3)3CN)2(N(CH3)2)2* + O* → Mo(CH3C(CH2)(CH3)N)((CH3)3CN)(N(CH3)2)2* + OH* on Mo(110)", "what_changes": "the layer that covers the face", "about": "These values are gathered from the members' own records, and the series may have further members that aren't given here. A pair of members is compared in the methods that have both. The methods disagree on it if two put it in opposite orders, each by more than any stated margin, and it's otherwise too close to tell if one is within that margin. Signs are counted likewise. A percentage is null where the mean size is within the margin. Agreement between methods doesn't show that they're right.", "quantities": [{"quantity": "the top above the reactants, in eV", "methods_and_checks": ["Plane-wave PAW DFT. rev-vdW-DF2 made the structures and vibrations, from starts that learned potentials proposed, and r²SCAN+rVV10, optB88-vdW and RPBE are single points on those structures. optB88-vdW is close kin to rev-vdW-DF2, so their agreement shows little. RPBE has no dispersion, so it binds large fragments too weakly, to the slab and to each other. A star marks what is adsorbed. Energies are electronic, with no zero-point energy unless they say so. PET-MAD ran with D3 dispersion. A covered cell keeps its whole layer, and no barrier to getting through that is counted. Against 15 barriers of small molecules on Ru, Rh, Ir and NiAl, derived from measurements (three are those of functionals that match molecular beams, one of them RPBE), the mean absolute error was 0.41 eV (46% of the mean size) in rev-vdW-DF2, 0.50 (55%) in r²SCAN+rVV10, 0.35 (39%) in optB88-vdW and 0.16 (18%) in RPBE. On average rev-vdW-DF2 put the 7 from the gas 0.56 eV (77%) too low, the 5 splittings on the surface 0.29 eV (31%) too low and the 3 recombinations 0.28 eV (22%) too high. In rev-vdW-DF2, 29 differences between them of over 0.2 eV (0.87 on average) were 58% off, and 86% had the right sign. So rev-vdW-DF2 missed our pass mark (0.2 eV and 25%, with differences under 50% off and 85% right in sign). RPBE met it. Trends between faces are barely tested. No measured case had a halogen, a precursor or a large ligand, or was on Mo or a silicide. That check is of clean faces. Among spectators only two values were checked, water's binding among O on Ru and CO's barrier to burning among O on Rh (with 0.44 of a layer, against the measured 0.5), and the mean absolute error was 0.18 eV (20% of the mean size) in rev-vdW-DF2, 0.33 (37%) in r²SCAN+rVV10, 0.18 (21%) in optB88-vdW and 0.27 (30%) in RPBE. These are too few for a pass."], "members": [{"member": "none", "rev-vdW-DF2": 1.59, "r²SCAN+rVV10": 1.66, "optB88-vdW": 1.64, "RPBE": 1.47}, {"member": "O*, 8 in the cell, or 4.6 a nm²", "rev-vdW-DF2": 1.91, "r²SCAN+rVV10": 1.96, "optB88-vdW": 2.04, "RPBE": 2.16}, {"member": "O*, 16 in the cell, or 9.1 a nm²", "note": "Its own record lists doubts. ", "rev-vdW-DF2": 1.74, "r²SCAN+rVV10": 1.87, "optB88-vdW": 1.77, "RPBE": 1.53}], "agreement": {"margin": 0.05, "all methods but RPBE": {"on_each_member's_sign": {"agree": 3, "disagree": 0}, "on_each_pair's_order": {"agree": 3, "disagree": 0}}, "all methods": {"on_each_member's_sign": {"agree": 3, "disagree": 0}, "on_each_pair's_order": {"agree": 3, "disagree": 0}}, "r²SCAN+rVV10 against rev-vdW-DF2": {"on_each_member's_sign": {"agree": 3, "disagree": 0}, "on_each_pair's_order": {"agree": 3, "disagree": 0}, "mean_difference": 0.0833, "mean_absolute_difference_as_percent_of_the_mean_size": 4.8, "mean_absolute_difference_in_changes_between_members_as_percent_of_their_mean_size": 25.0}, "optB88-vdW against rev-vdW-DF2": {"on_each_member's_sign": {"agree": 3, "disagree": 0}, "on_each_pair's_order": {"agree": 3, "disagree": 0}, "mean_difference": 0.07, "mean_absolute_difference_as_percent_of_the_mean_size": 4.0, "mean_absolute_difference_in_changes_between_members_as_percent_of_their_mean_size": 31.3}, "RPBE against rev-vdW-DF2": {"on_each_member's_sign": {"agree": 3, "disagree": 0}, "on_each_pair's_order": {"agree": 3, "disagree": 0}, "mean_difference": -0.0267, "mean_absolute_difference_as_percent_of_the_mean_size": 11.1, "mean_absolute_difference_in_changes_between_members_as_percent_of_their_mean_size": 143.8}}}]}